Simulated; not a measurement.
{"formula": "Ti2MoCo", "space_group": "P4/mmm", "property": "Bader charges", "method": {"name": "r²SCAN, with Bader's analysis of the density", "program": "our DFT code", "known_error": "In our tests on over 100 crystals, our DFT code's and VASP's mean charges of an element differed by 0.01 e in the median, and by about 0.3 e at most, in perchlorates, where our DFT code's match a calculation with all the electrons."}, "notes": ["A Bader charge is not an oxidation state: in a salt it's usually smaller, and in an alloy it also counts how the atoms share the space.", "Our own script averages the atoms' charges, and gives any maximum of the density on a bond between two like atoms of a non-metal or metalloid to those atoms.", "Electrons between the atoms, as in an electride, count as an atom's unless the density has a maximum there.", "The remaining notes are on the crystal's structure and ground state.", "r²SCAN puts the magnetic metals Cr, Fe and Co too low in energy beside many of their compounds, so one that has been made can seem unstable, most of all where that element is among its competing phases.", "r²SCAN can give a metal moments that are too large, or that the real one lacks, and can choose the wrong order."], "structure": {"cell": {"a": 4.328, "c": 3.077}, "sites": [["Ti", "2e", 0, 0.5, 0.5], ["Mo", "1a", 0, 0, 0], ["Co", "1c", 0.5, 0.5, 0]], "relaxed_in": "r²SCAN", "starting_structure": "a calculated one from the Open Quantum Materials Database"}, "values": {"mean_charges_e": {"Ti": 1.18, "Mo": -1.09, "Co": -1.28}, "mean_basin_volumes_Å3": {"Ti": 10.2, "Mo": 19.9, "Co": 17.4}}, "ground_state": {"method": "r²SCAN", "program": "our DFT code", "energy_above_hull_meV_per_atom": 62, "magnetic_order": "ferromagnetic"}, "run_times": {"this_property": ["Our DFT code, r²SCAN single point with Bader charges (4 atoms, 3,584 k-points, spin-polarised): 2.9 min on 4 vCPUs (Intel Xeon)."]}}